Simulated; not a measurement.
{"formula": "TlRuCl6", "space_group": "R-3m", "property": "effective masses", "method": {"name": "r²SCAN+rVV10 without spin–orbit coupling or phonons, as the bare bands' conductivity masses, averaged over each edge's carriers at 300 K", "program": "The DFT code and BoltzTraP2 26.3.1"}, "notes": ["A carrier's mass is the harmonic mean over directions.", "The distance to the next band is the least at one k-point, among the states within 0.1 eV of the edge.", "Spin–orbit coupling on its heavy atoms can change the masses markedly.", "The moments are held in their order, which a real crystal may have lost at 300 K. Another order, even of nearly the same energy, can halve or double a heavy mass.", "The remaining notes are on the crystal's structure and ground state.", "Without a U, the gap in r²SCAN+rVV10 of a compound with moments on an open d shell can be several times too narrow.", "The magnetic orders were compared without spin–orbit coupling, which is strong on Ru, and can change which is lowest.", "r²SCAN+rVV10 can choose the wrong magnetic order, or give one to a crystal that really has none."], "caution": "Some of these results are doubtful; see the notes after them.", "structure": {"cell": {"a": 9.279, "c": 8.154}, "sites": [["Tl", "3a", 0, 0, 0], ["Ru", "3b", 0, 0, 0.5], ["Cl", "18h", 0.1162, 0.8838, 0.6645]], "relaxed_in": "r²SCAN+rVV10", "starting_structure": "a calculated one, made by putting other elements into a structure from the Materials Project or the Crystallography Open Database and relaxing it with the learned potential PET-OMat"}, "values": {"electron_mass_mₑ": 7.8, "electron_masses_by_direction_mₑ": {"in the ab plane": 12, "along c": 4.6}, "electron_density_of_states_mass_mₑ": 9.9, "effective_density_of_conduction_states_at_300_K_per_cm3": 7.8e+20, "distance_to_the_next_conduction_band_of_its_spin_eV": 0.0, "hole_mass_mₑ": 1.7, "hole_masses_by_direction_mₑ": {"in the ab plane": 1.3, "along c": 4.1}, "hole_density_of_states_mass_mₑ": 1.8, "effective_density_of_valence_states_at_300_K_per_cm3": 6e+19, "distance_to_the_next_valence_band_of_its_spin_eV": 0.09}, "ground_state": {"method": "r²SCAN+rVV10", "program": "dft", "energy_above_hull_meV_per_atom": 38, "magnetic_order": "antiferromagnetic"}, "notes_on_the_results": {"notes": ["The gap of these bands, 0.76 eV, is well under HSE06's, 1.50, so their edges may be other states than the real ones, or have other shapes.", "The magnetic cell is twice as large as the crystal's primitive cell. That folds the bands, so the next band can be the same one, brought from another wavevector.", "The remaining notes are on the crystal's structure and ground state.", "The crystal's strongest bonds, judged by their lengths, formed chains before its relaxation, and now form a three-dimensional network."], "on_the_method": {"known_error": "We have no test on magnets or on bands as narrow as its electrons', whose masses depend strongly on the functional, and whose real carriers often hop as small polarons."}}, "run_times": {"this_property": ["r²SCAN+rVV10 single point with band energies, 5 runs (16 atoms, 108 k-points, spin-polarised): from 25 s (bands at 26 k-points) to 1.9 min (bands at 320 k-points) on 16 vCPUs (Intel Xeon), summing to 5.0 min.", "BoltzTraP2, band interpolation and Boltzmann transport (16 atoms, 16 bands, 216 irreducible k-points): 11 s on 4 vCPUs (AMD EPYC).", "Together these used 81 vCPU-minutes."]}}